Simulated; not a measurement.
{"formula": "Rb3K2CuSb2", "space_group": "R-3m", "property": "orbital make-up of the electronic states", "method": {"name": "r²SCAN+rVV10, with Löwdin's projections of the states", "program": "our DFT code", "known_error": "In our tests on 61 crystals, our DFT code and VASP agreed within 0.05 eV on a centre and 1 point on a share nine times in ten, but another choice of orbitals often changes a share by 10 to 60% of itself, and typically moves a centre by 0.1 eV, or by 0.3 for an early metal's d and 0.7 for a metal's p."}, "notes": ["Our DFT code projects the states on free atoms' orbitals, made orthogonal by Löwdin's method, and our own script averages over energy, so counts and shares are approximate.", "A shell's centre is the mean energy of the middle 80% of its filled states, over all its element's atoms, and its marks are the means around their 10% and 90% points. Its count includes its share of the bonds, so a formally empty shell has one too.", "The shares of the highest filled and the lowest empty state are means over any states that are degenerate with them. Those within 0.3 eV can differ, since a flatter band nearby can outweigh that state.", "These states are calculated without spin–orbit coupling, which would split Rb 4p and Sb 5p.", "The remaining notes are on the crystal's structure and ground state.", "The gap in r²SCAN+rVV10 is typically 20 to 30% too narrow, by our tests.", "With spin–orbit coupling a gap in r²SCAN+rVV10 is usually too narrow, so it needn't be nearer the real one than the gap without."], "caution": "Some of these results are doubtful; see the notes after them.", "structure": {"cell": {"a": 6.015, "c": 28.089}, "sites": [["Rb", "3a", 0, 0, 0], ["Rb", "6c", 0, 0, 0.1398], ["K", "6c", 0, 0, 0.2843], ["Cu", "3b", 0, 0, 0.5], ["Sb", "6c", 0, 0, 0.4117]], "relaxed_in": "r²SCAN+rVV10", "starting_structure": "a calculated one from the Open Quantum Materials Database"}, "values": {"filled_shells": {"Rb 4p": {"electrons_per_atom": 6.0, "centre_eV": -12.51, "lower_mark_eV": -12.8, "upper_mark_eV": -12.2}, "K 3p": {"electrons_per_atom": 6.0, "centre_eV": -14.81, "lower_mark_eV": -14.9, "upper_mark_eV": -14.8}, "Cu 3d": {"electrons_per_atom": 9.8, "centre_eV": -1.93, "lower_mark_eV": -2.3, "upper_mark_eV": -1.4}, "Sb 5s": {"electrons_per_atom": 1.7, "centre_eV": -7.96, "lower_mark_eV": -8.2, "upper_mark_eV": -6.8}, "Sb 5p": {"electrons_per_atom": 4.7, "centre_eV": -0.94, "lower_mark_eV": -2.5, "upper_mark_eV": -0.2}}, "shares_within_0.3_eV_of_the_valence_band_top_percent": {"Sb 5p": 77, "Cu 3d": 14, "the rest": 9}, "shares_within_0.3_eV_of_the_conduction_band_bottom_percent": {"Sb 5s": 27, "Sb 5p": 7, "Cu 3d": 5, "the rest": 61}, "shares_of_the_highest_filled_state_percent": {"Sb 5p": 81, "Cu 3d": 13, "the rest": 6}, "shares_of_the_lowest_empty_state_percent": {"Sb 5s": 30, "Cu 3d": 6, "Sb 5p": 1, "the rest": 64}}, "ground_state": {"method": "r²SCAN+rVV10", "program": "our DFT code", "energy_above_hull_meV_per_atom": 0, "magnetic_order": "none"}, "notes_on_the_results": {"notes": ["Energies are from the valence-band top, and states are counted down to −12 eV, or −17 for Rb 4p, K 3p, Sb 5s and Sb 5p. A shell may have gaps between its marks, so its centre is a mean and needn't be a level. Weight in a distant band can pull a mark far out, and the centre too.", "The highest energy at which Rb 4p holds most of the states is −12.15 eV, and the next band begins 3.80 eV above that. The highest energy at which K 3p holds most of the states is −14.75 eV, and the next band begins 1.90 eV above that.", "The rest of the states lies in shells that aren't named, such as most elements' outer s, or in no orbital, as between the atoms. At the conduction-band bottom it is so large that the named shells are a poor description. Most metals' empty p shells aren't projected on, so their neighbours' counts and shares take in part of that weight."]}, "run_times": {"this_property": ["Our DFT code, r²SCAN+rVV10 single point with density of states (8 atoms, 5×5×5 k-mesh, 11×11×11 k-mesh for the density of states): 12 s on 16 vCPUs (AMD EPYC)."]}}